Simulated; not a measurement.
{"formula": "CeNiGa2", "space_group": "Cmmm", "property": "Bader charges", "method": {"name": "r²SCAN, with Bader's analysis of the density", "program": "our DFT code", "known_error": "In our tests on over 100 crystals, our DFT code's and VASP's mean charges of an element differed by 0.01 e in the median, and by about 0.3 e at most, in perchlorates, where our DFT code's match a calculation with all the electrons."}, "notes": ["Sites are numbered by element in the order of the structure's list, and are given only where an element's atoms differ by 0.05 e or more.", "A Bader charge is not an oxidation state: in a salt it's usually smaller, and in an alloy it also counts how the atoms share the space.", "Our own script averages the atoms' charges, and gives any maximum of the density on a bond between two like atoms of a non-metal or metalloid to those atoms.", "Electrons between the atoms, as in an electride, count as an atom's unless the density has a maximum there.", "The remaining notes are on the crystal's structure and ground state.", "r²SCAN leaves the 4f electron of trivalent Ce at the Fermi level, which can make an insulator a metal. A partly filled 4f shell has several states in r²SCAN, and a calculation can end in one that is up to 0.1 eV per atom above the lowest.", "r²SCAN can give a metal moments that are too large, or that the real one lacks, and can choose the wrong order."], "caution": "The crystal's structure or ground state is in some doubt; see the notes after the results.", "values": {"mean_charges_e": {"Ce": 1.47, "Ni": -0.66, "Ga": -0.4}, "charges_of_unlike_sites_e": {"Ga1": -0.14, "Ga2": -0.15, "Ga3": -0.66}, "mean_basin_volumes_Å3": {"Ce": 21.4, "Ni": 15.6, "Ga": 19.4}}, "structure": {"cell": {"a": 4.176, "b": 17.429, "c": 4.165}, "sites": [["Ce", "4i", 0, 0.3586, 0], ["Ni", "4j", 0, 0.0725, 0.5], ["Ga", "2a", 0, 0, 0], ["Ga", "2c", 0.5, 0, 0.5], ["Ga", "4j", 0, 0.2096, 0.5]], "relaxed_in": "r²SCAN", "starting_structure": "a calculated one from the Materials Project"}, "ground_state": {"method": "r²SCAN", "program": "our DFT code", "energy_above_hull_meV_per_atom": 0, "magnetic_order": "antiferromagnetic", "kind_of_order_is_decided_in_this_method": false}, "notes_on_the_results": {"notes": ["The remaining notes are on the crystal's structure and ground state.", "The magnetic order is undecided, since the lowest states are too close to rank with confidence.", "A distortion to a lower symmetry strains the crystal by up to 0.2%, which is averaged out in the structure that is given."]}, "run_times": {"this_property": ["Our DFT code, r²SCAN single point with Bader charges (16 atoms, 288 k-points, spin-polarised): 5.7 min on 32 vCPUs (AMD EPYC)."]}}